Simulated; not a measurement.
{"formula": "BaSr2As2", "space_group": "P-3m1", "property": "point defect", "of": {"defect": "Ba on Sr's site"}, "method": {"name": "DD-RSH-CAM supercell at one k-point, with the atoms held where r²SCAN+rVV10 left them after a search in PBEsol, and corrected for its size", "program": "VASP 6.6.1, with our DFT code for the band gap and the permittivities, and pydefect 0.10.1 for the correction"}, "notes": ["Charges from +2 to −2 were calculated, in a supercell of 50 atoms whose images lie 11.9 Å apart. There, at one mean-value k-point, away from Γ, VASP relaxed 17 defect structures with PBEsol, and then, with r²SCAN+rVV10, the best at each charge that the defect held. A relaxation stops, often at its first step in the second functional, once it is predicted to gain under 4 meV more in the first or 8 meV in the second, and that gain is counted. One that runs out of steps may have up to 50 meV left. The size correction (after Kumagai and Oba) uses a static permittivity of 13.6 to 15.8 by axis.", "An electron that might trap itself beside it wasn't sought.", "The remaining notes are on the crystal's structure and ground state.", "The gap in r²SCAN+rVV10 is typically 20 to 30% too narrow, by our tests."], "caution": "Some of these results are doubtful; see the notes after them.", "structure": {"cell": {"a": 5.116, "c": 7.905}, "sites": [["Ba", "1a", 0, 0, 0], ["Sr", "2d", "1/3", "2/3", 0.3496], ["As", "2d", "1/3", "2/3", 0.7591]], "relaxed_in": "r²SCAN+rVV10", "starting_structure": "a calculated one from the Alexandria database"}, "values": {"stable_charges": null, "transition_levels": null}, "ground_state": {"method": "r²SCAN+rVV10", "program": "our DFT code", "energy_above_hull_meV_per_atom": 2, "magnetic_order": "none"}, "notes_on_the_results": {"notes": ["VASP then ran DD-RSH-CAM on three of the defect's structures and on the perfect cell, with the atoms held. Those are the states that were stable in r²SCAN or might become so, and the hybrid hasn't tested any other charge. The valence-band top is the perfect cell's highest level, moved by r²SCAN's step from its k-point to the true top, and the gap of 2.3 eV is DD-RSH-CAM's by our DFT code. DD-RSH-CAM's share of exact exchange falls from 100% at short range to 15% at long range, which is the inverse of the crystal's electronic permittivity, and is half way between at 0.4 Å.", "Its levels in DD-RSH-CAM aren't settled, since at a charge of +1 and −1 a carrier has a wide orbital, which in so small a cell gains up to 0.2 eV too much by exchange with itself.", "Counting from the valence-band top, the study from r²SCAN+rVV10's energies, in HSE06's gap of 2.0 eV, has (+1/0) at 0.11 eV. That puts (+1/0) 1.91 eV below HSE06's conduction-band bottom. That study's energy at a charge of +1 isn't plain r²SCAN's, whose self-interaction tends to spread a carrier. The trapped hole's energy is taken from its orbital, as calculated in the same structure without that carrier.", "These further numbers aren't settled. By DD-RSH-CAM's own states, at +1, 0 and −1, (+1/0) lies 0.14 eV above the valence-band top, and (0/−1) lies 0.01 eV below the conduction-band bottom. The energy of so spread an electron depends on the cell. At its one k-point, the perfect crystal's lowest empty level lies 0.25 eV above the conduction-band bottom, and the electron gains up to 0.23 eV by exchange with itself. The energy of so spread a hole depends on the cell. At its one k-point, the perfect crystal's highest filled level lies 0.03 eV below the valence-band top, and the hole gains up to 0.23 eV by exchange with itself."], "on_the_method": {"known_error": "This sort of defect wasn't checked systematically, but donors' levels deeper than 0.1 eV were 0.4 eV from measured ones on average, and anion vacancies' 0.2 eV."}}, "run_times": {"this_property": ["Our DFT code, r²SCAN DFPT permittivity and Born charges with their ground state (5 atoms, 108 k-points, further k-points of its own for the field's response): 32 s on 4 vCPUs (AMD EPYC).", "Our DFT code, RPA@r²SCAN dielectric matrix at one q-point with its ground state (5 atoms, 4 k-points, 748 empty bands, 150 eV screening cutoff): 11 s on 16 vCPUs (AMD EPYC).", "Our DFT code, DD-RSH-CAM single point (5 atoms, 75 k-points): 22 s on 16 vCPUs (AMD EPYC).", "Our DFT code, DD-RSH-CAM's screened stand-in single point with band energies (5 atoms, 75 k-points, bands at 3 k-points): 39 s on 16 vCPUs (AMD EPYC).", "Our DFT code, r²SCAN single point, 2 runs (5 atoms): 7 s (75 k-points) and 9 s (288 k-points) on 4 vCPUs (AMD EPYC).", "Our DFT code, r²SCAN single point with band energies, 4 runs (5 atoms, 75 k-points): from 8 s (bands at 21 k-points) to 12 s (bands at 61 k-points) on 4 vCPUs (AMD EPYC), summing to 38 s.", "Our DFT code, HSE06 single point with band energies (5 atoms, 75 k-points, bands at 3 k-points): 32 s on 16 vCPUs (AMD EPYC).", "Our DFT code, r²SCAN single point with band energies (5 atoms, 144 k-points, bands at 4 k-points): 6 s on 4 vCPUs (AMD EPYC).", "Our DFT code, r²SCAN DFPT Γ-point phonons, permittivity and Born charges with their ground state (5 atoms, 108 k-points, further k-points of its own for the field's response): 24 s on 16 vCPUs (AMD EPYC).", "pydefect, finite-size charge corrections, 21 runs: 2 to 3 s each on 4 vCPUs, summing to 52 s.", "Its runs, timed or not, include those on the perfect crystal, and the semilocal search for the defect's structures."]}}